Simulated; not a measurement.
{"formula": "SrCoAuP", "space_group": "P4/nmm", "property": "magnetic moments under pressure", "method": {"name": "r²SCAN, from cells of slightly less and more volume with the shape and atoms relaxed, at 0 K", "program": "dft", "known_error": "In our tests of r²SCAN on three strongly magnetic metals, the net moment's fall with pressure was within 12% of the measured one in two of them, but three times too small in YFe₂, and in 29 crystals whose d ln m/d ln V was 1 or more, another meta-GGA found no magnetic order in half, and typically differed by a factor of two in the rest."}, "notes": ["The values leave out spin–orbit coupling.", "The remaining notes are on the crystal's structure and ground state.", "r²SCAN puts the magnetic metals Cr, Fe and Co too low in energy beside many of their compounds, so one that has been made can seem unstable, most of all where that element is among its competing phases.", "r²SCAN can give a metal moments that are too large, or that the real one lacks, and can choose the wrong order."], "caution": "The crystal's structure or ground state is in some doubt; see the notes after the results.", "structure": {"origin_choice": 2, "cell": {"a": 3.847, "c": 10.695}, "sites": [["Sr", "2c", 0.25, 0.25, 0.2525], ["Co", "2a", 0.75, 0.25, 0], ["Au", "2b", 0.75, 0.25, 0.5], ["P", "2c", 0.25, 0.25, 0.8969]], "relaxed_in": "r²SCAN", "starting_structure": "a calculated one from the Alexandria database"}, "values": {"log_moment_slope_with_log_volume": 1.0, "hydrostatic_bulk_modulus_GPa": 79.3}, "ground_state": {"method": "r²SCAN", "program": "dft", "energy_above_hull_meV_per_atom": 61, "magnetic_order": "antiferromagnetic", "kind_of_order_is_decided_in_this_method": false}, "notes_on_the_results": {"notes": ["With 2% less and more volume (steps of 0.02 in ln V), and the shape and atoms relaxed, in the same magnetic order, the pressure changes by +1.66 and −1.51 GPa, which is a bulk modulus of 79.3 GPa. Each 1% of volume changes a by 0.25% and c by 0.50%.", "The integral of the spin density's size, which is 0.19 μB per atom, changes by −1.80% when squeezed and by +2.21% when stretched, so d ln m/d ln V is 1.00.", "The remaining notes are on the crystal's structure and ground state.", "The magnetic order is undecided, since the lowest states are too close to rank with confidence."]}, "run_times": {"this_property": ["r²SCAN relaxation in a fixed cell, 7 runs (16 atoms, 324 k-points, spin-polarised): from 28 s to 73 s (both of those: 3 steps) on 16 vCPUs, summing to 6.1 min."]}}